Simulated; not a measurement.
{"formula": "Mg2SnSiP4", "space_group": "I-4", "property": "surface energy and band edges", "of": {"face": "(1 0 1)", "terminations": ["P, with Sn at 0.48 Å beneath it as cut", "Mg, with P at 0.79 Å and Mg at 1.28 Å beneath it as cut"]}, "method": {"name": "r²SCAN on a slab", "program": "dft"}, "notes": ["The cut breaks 8.4 Mg–P (2.53 to 2.57 Å) and 2.8 Sn–P (2.52 Å) bonds per nm², for the two new faces together.", "The slab's two sides differ, so its energy and stress are their means, and any pair of numbers is in the order of the terminations.", "The slab is bare and stoichiometric. A learned potential (PET-OMat) chose its cut.", "The values leave out spin–orbit coupling.", "The remaining notes are on the crystal's structure and ground state.", "The gap in r²SCAN is typically 20 to 30% too narrow, by our tests."], "caution": "Some of these results are doubtful; see the notes after them.", "values": {"mean_surface_energy_J_per_m2": null, "ionisation_energy_eV": null, "electron_affinity_eV": null}, "structure": {"cell": {"a": 5.8, "c": 10.888}, "sites": [["Mg", "2a", 0, 0, 0], ["Mg", "2c", 0, 0.5, 0.25], ["Sn", "2b", 0, 0, 0.5], ["Si", "2d", 0, 0.5, 0.75], ["P", "8g", 0.2287, 0.273, 0.8661]], "relaxed_in": "r²SCAN", "starting_structure": "a calculated one from the Open Quantum Materials Database", "slab": {"atoms": 32, "thickness_A": 20.5, "surface_cell": {"a": 5.8, "b": 6.82, "gamma": 115.2}}}, "ground_state": {"method": "r²SCAN", "program": "dft", "energy_above_hull_meV_per_atom": 4, "magnetic_order": "none"}, "notes_on_the_results": {"notes": ["As cut, the slab has an electric field inside, from a polar cut or from charge that passes between its sides, and it wasn't relaxed. Another termination of this face needn't have one. Such a field tilts a slab's levels, and makes its energy depend on its thickness. So its figures are unreliable, and none is given as a value."], "on_the_method": {"known_error": "None applies, since it gives no value."}}, "run_times": {"this_property": ["The learned potential PET-OMat, first guess at the structure, which DFT may not use (8 atoms): 9 s on 4 vCPUs (AMD EPYC).", "The learned potential PET-OMat, screening and relaxations of candidate slabs, 3 runs (at most 128 atoms): from 66 s (1 face) to 6.5 min (14 faces) on 16 vCPUs (AMD EPYC), summing to 8.8 min.", "r²SCAN single point, 23 runs: from 11 s (16 atoms, 105 k-points) to 3.2 min (64 atoms, 50 k-points, cell with vacuum) on 16 vCPUs (AMD EPYC), summing to 17 min.", "r²SCAN single point, 8 runs: from 6 s (8 atoms, 54 k-points) to 38 s (16 atoms, 105 k-points) on 4 vCPUs (AMD EPYC), summing to 2.4 min.", "r²SCAN relaxation in a fixed cell, 8 runs (cell with vacuum): from 21 s (24 atoms, 9 k-points, 7 steps) to 1.7 min (64 atoms, 8 k-points, 12 steps) on 16 vCPUs (AMD EPYC), summing to 6.9 min.", "r²SCAN single point with band energies, 4 runs (cell with vacuum): from 44 s (40 atoms, 9 k-points, bands at 20 k-points) to 2.1 min (64 atoms, 15 k-points, bands at 22 k-points) on 16 vCPUs (AMD EPYC), summing to 6.2 min.", "r²SCAN single point with band energies (8 atoms, 4×4×4 k-mesh, bands at 1 k-point): 7 s on 4 vCPUs (AMD EPYC).", "HSE06 single point with band energies (8 atoms, 4×4×4 k-mesh, bands at 2 k-points): 20 s on 16 vCPUs (AMD EPYC).", "HSE06 single point, 4 runs (cell with vacuum): from 99 s (24 atoms, 4 k-points) to 18 min (48 atoms, 6 k-points) on 16 vCPUs (AMD EPYC), summing to 51 min.", "Together these used 24 vCPU-hours.", "These runs were for 6 cuts of its faces together."]}}